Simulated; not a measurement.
{"formula": "Sc3Ag2Zn7", "space_group": "R-3m", "property": "Bader charges", "method": {"name": "r²SCAN, with Bader's analysis of the density", "program": "our DFT code", "known_error": "In our tests on over 100 crystals, our DFT code's and VASP's mean charges of an element differed by 0.01 e in the median, and by about 0.3 e at most, in perchlorates, where our DFT code's match a calculation with all the electrons."}, "notes": ["Sites are numbered by element in the order of the structure's list, and are given only where an element's atoms differ by 0.05 e or more.", "A Bader charge is not an oxidation state: in a salt it's usually smaller, and in an alloy it also counts how the atoms share the space.", "Our own script averages the atoms' charges, and gives any maximum of the density on a bond between two like atoms of a non-metal or metalloid to those atoms.", "Electrons between the atoms, as in an electride, count as an atom's unless the density has a maximum there."], "values": {"mean_charges_e": {"Sc": 1.51, "Ag": -0.64, "Zn": -0.47}, "charges_of_unlike_sites_e": {"Sc1": 1.59, "Sc2": 1.48, "Zn1": -0.63, "Zn2": -0.44}, "mean_basin_volumes_Å3": {"Sc": 12.7, "Ag": 20.1, "Zn": 17.5}}, "structure": {"cell": {"a": 5.223, "c": 25.497}, "sites": [["Sc", "3a", 0, 0, 0], ["Sc", "6c", 0, 0, 0.143], ["Ag", "6c", 0, 0, 0.3348], ["Zn", "3b", 0, 0, 0.5], ["Zn", "18h", 0.1631, 0.8369, 0.2468]], "relaxed_in": "r²SCAN", "starting_structure": "a calculated one from the Alexandria database"}, "ground_state": {"method": "r²SCAN", "program": "our DFT code", "energy_above_hull_meV_per_atom": 40, "magnetic_order": "none"}, "run_times": {"this_property": ["Our DFT code, r²SCAN single point with Bader charges (12 atoms, 500 k-points): 37 s on 4 vCPUs (AMD EPYC)."]}}